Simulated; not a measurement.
{"formula": "C12H12N2S2", "space_group": "P2_1", "property": "orbital make-up of the electronic states", "method": {"name": "r²SCAN+rVV10, with Löwdin's projections of the states", "program": "our DFT code", "known_error": "In our tests on 61 crystals, our DFT code and VASP agreed within 0.05 eV on a centre and 1 point on a share nine times in ten, but another choice of orbitals often changes a share by 10 to 60% of itself, and typically moves a centre by 0.1 eV, or by 0.3 for an early metal's d and 0.7 for a metal's p."}, "notes": ["Our DFT code projects the states on free atoms' orbitals, made orthogonal by Löwdin's method, and our own script averages over energy, so counts and shares are approximate.", "A shell's centre is the mean energy of the middle 80% of its filled states, over all its element's atoms, and its marks are the means around their 10% and 90% points. Its count includes its share of the bonds, so a formally empty shell has one too.", "What a shell has below the lowest energy that is counted, as in the 2s bands of N, O and F, is left out, so its count can be short.", "Energies are from the valence-band top, and states are counted down to −12 eV. A shell may have gaps between its marks, so its centre is a mean and needn't be a level. Weight in a distant band can pull a mark far out, and the centre too.", "The shares of the highest filled and the lowest empty state are means over any states that are degenerate with them. Those within 0.3 eV can differ, since a flatter band nearby can outweigh that state.", "The rest of the states lies in shells that aren't named, such as most elements' outer s, or in no orbital, as between the atoms.", "The remaining notes are on the crystal's structure and ground state.", "In a crystal of molecules, the gap in r²SCAN+rVV10 was typically 35 to 45% narrower than by G₀W₀ in our tests."], "values": {"filled_shells": {"C 2p": {"electrons_per_atom": 2.8, "centre_eV": -4.89, "lower_mark_eV": -9.0, "upper_mark_eV": -0.9}, "H 1s": {"electrons_per_atom": 0.7, "centre_eV": -5.89, "lower_mark_eV": -9.6, "upper_mark_eV": -2.0}, "N 2p": {"electrons_per_atom": 3.6, "centre_eV": -3.13, "lower_mark_eV": -8.3, "upper_mark_eV": -0.5}, "S 3p": {"electrons_per_atom": 3.7, "centre_eV": -3.27, "lower_mark_eV": -7.3, "upper_mark_eV": -0.9}}, "shares_within_0.3_eV_of_the_valence_band_top_percent": {"C 2p": 71, "N 2p": 21, "H 1s": 3, "S 3p": 3, "the rest": 2}, "shares_within_0.3_eV_of_the_conduction_band_bottom_percent": {"C 2p": 61, "N 2p": 21, "S 3p": 11, "H 1s": 2, "the rest": 5}, "shares_of_the_highest_filled_state_percent": {"C 2p": 71, "N 2p": 22, "H 1s": 4, "S 3p": 1, "the rest": 1}, "shares_of_the_lowest_empty_state_percent": {"C 2p": 58, "N 2p": 23, "S 3p": 10, "H 1s": 3, "the rest": 6}}, "structure": {"cell": {"a": 6.418, "b": 7.087, "c": 12.826, "beta": 100.44}, "sites": [["C", "2a", 0.0017, 0, 0.4037], ["C", "2a", 0.0474, 0.5801, 0.2321], ["C", "2a", 0.0892, 0.0229, 0.8644], ["C", "2a", 0.1462, 0.9666, 0.5018], ["C", "2a", 0.1634, 0.5754, 0.7807], ["C", "2a", 0.2155, 0.4777, 0.6154], ["C", "2a", 0.2398, 0.8726, 0.035], ["C", "2a", 0.3068, 0.0377, 0.889], ["C", "2a", 0.3096, 0.5213, 0.7209], ["C", "2a", 0.3926, 0.9519, 0.9867], ["C", "2a", 0.3718, 0.6079, 0.3476], ["C", "2a", 0.4757, 0.9469, 0.6125], ["H", "2a", -0.0329, 0.6407, 0.2933], ["H", "2a", 0.0732, 0.9104, 0.5668], ["H", "2a", 0.1909, 0.6187, 0.8628], ["H", "2a", 0.2605, 0.7951, 0.1088], ["H", "2a", 0.3036, 0.4336, 0.5552], ["H", "2a", 0.2743, 0.6431, 0.407], ["H", "2a", 0.4012, 0.1038, 0.8373], ["H", "2a", 0.3826, 0.9098, 0.6736], ["H", "2a", 0.4314, 0.3213, 0.4], ["H", "2a", 0.4781, 0.517, 0.7514], ["H", "2a", 0.4659, 0.7335, 0.3377], ["H", "2a", 0.4399, 0.4451, 0.981], ["N", "2a", 0.2478, 0.5579, 0.2461], ["N", "2a", 0.345, 0.9956, 0.5123], ["S", "2a", 0.0091, 0.4012, 0.0381], ["S", "2a", 0.0889, 0.0751, 0.2907]], "relaxed_in": "r²SCAN+rVV10", "starting_structure": "a measured one from the Crystallography Open Database"}, "ground_state": {"method": "r²SCAN+rVV10", "program": "our DFT code", "energy_above_hull_meV_per_atom": 241, "magnetic_order": "none"}, "notes_on_the_results": {"notes": ["The remaining notes are on the crystal's structure and ground state.", "Its volume ends 7% smaller than in the measured structure from which it began. The calculation leaves out thermal and zero-point expansion."]}, "run_times": {"this_property": ["Our DFT code, r²SCAN+rVV10 single point with density of states (56 atoms, 48 k-points, 360-point k-mesh for the density of states): 3.1 min on 16 vCPUs (AMD EPYC)."]}}